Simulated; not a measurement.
{"formula": "Zr6FeZn2", "space_group": "P-62m", "property": "electric field gradients and quadrupole couplings", "method": {"name": "r²SCAN", "program": "dft", "known_error": "In our tests on 74 crystals, none a known magnet or with a U, 83 quadrupole couplings lay typically 10% from the measured ones, but small ones can be far off, and in four salts with nearly degenerate d orbitals Fe's Mössbauer splittings were mostly 1.6 to 3 times too large."}, "notes": ["The gradients are for atoms at rest. Vzz is the tensor's principal value of largest size. A coupling is the size of eQVzz/h, for the isotope's tabulated quadrupole moment Q (Stone, IAEA, INDC(NDS)-0833, 2021). A site's number counts its element's sites in the structure's order.", "The gradients are those of the magnetic state, whose order, uneven filling of the orbitals or slight distortion can give a site a gradient or an asymmetry that the structure's symmetry forbids. Where it makes a site's atoms differ, the largest is given. An NQR line leaves out the hyperfine field of that order, which would split it.", "The remaining notes are on the crystal's structure and ground state.", "r²SCAN puts the magnetic metals Cr, Fe and Co too low in energy beside many of their compounds, so one that has been made can seem unstable, most of all where that element is among its competing phases.", "r²SCAN can give a metal moments that are too large, or that the real one lacks, and can choose the wrong order."], "caution": "Some of these results are doubtful; see the notes after them.", "structure": {"cell": {"a": 7.903, "c": 3.286}, "sites": [["Zr", "3f", 0.3974, 0, 0], ["Zr", "3g", 0.7497, 0, 0.5], ["Fe", "1a", 0, 0, 0], ["Zn", "2d", "1/3", "2/3", 0.5]], "relaxed_in": "r²SCAN", "starting_structure": "a calculated one from the Alexandria database"}, "values": {"sites": {"Zr1": {"Vzz_1e21_V_per_m2": -6.04, "asymmetry": 0.17, "isotope": "91Zr", "quadrupole_coupling_size_MHz": 25.7, "highest_NQR_line_MHz": 7.67}, "Zr2": {"Vzz_1e21_V_per_m2": 5.49, "asymmetry": 0.41, "isotope": "91Zr", "quadrupole_coupling_size_MHz": 23.3, "highest_NQR_line_MHz": 6.79}, "Fe": {"Vzz_1e21_V_per_m2": 7.06, "asymmetry": 0.0}, "Zn": {"Vzz_1e21_V_per_m2": 6.32, "asymmetry": 0.0, "Vzz_axis": "along c", "isotope": "67Zn", "quadrupole_coupling_size_MHz": 18.7, "highest_NQR_line_MHz": 5.6}}}, "ground_state": {"method": "r²SCAN", "program": "dft", "energy_above_hull_meV_per_atom": 52, "magnetic_order": "ferromagnetic", "kind_of_order_is_decided_in_this_method": false}, "notes_on_the_results": {"notes": ["At Zr1, Zr2 and Fe, a coarser mesh of k-points may change the gradient by up to a quarter, or by 0.04 × 10²¹ V/m² where it is small.", "The remaining notes are on the crystal's structure and ground state.", "The magnetic order is undecided, since the lowest states are too close to rank with confidence."]}, "run_times": {"this_property": ["r²SCAN single point with electric field gradients, 2 runs (9 atoms, spin-polarised): 76 s (1,216 k-points) and 2.1 min (3,025 k-points) on 16 vCPUs (AMD EPYC)."]}}